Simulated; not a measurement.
{"formula": "BaZnIrO5", "space_group": "C2/c", "property": "electronic permittivity and Born charges", "method": {"name": "HSE06 perturbation theory, with the ions held, on the structure from r²SCAN, in its magnetic order", "program": "dft", "known_error": "In our tests of HSE06 on 15 magnetic insulators, beside four in which it gave no value or didn't finish, the electronic permittivity was typically 6% from the measured one, and no crystal's mean error was much over 10%, except in two compounds of Eu, whose values were 20 and 51% too high, but no tested crystal had a moment on a 4d or 5d metal."}, "notes": ["The indices and the reflectance, at normal incidence, hold well below the gap and above the vibrations, and the polarisability is by Clausius and Mossotti's relation. A single permittivity is a mean over directions, and the single index and the reflectance follow from the mean electronic permittivity. The principal indices are listed lowest first, and the birefringence is their spread.", "Tensors have x along a and y in the plane of a and b, and a Born tensor is that of the atom at its site's listed position, with a row for each direction of the field. An element's sites are numbered in the structure's order.", "The structure's stability wasn't tested in HSE06.", "The values leave out spin–orbit coupling.", "The remaining notes are on the crystal's structure and ground state.", "With spin–orbit coupling a gap in r²SCAN is usually too narrow, so it needn't be nearer the real one than the gap without.", "The magnetic orders were compared without spin–orbit coupling, which is strong on Ir, and can change which is lowest.", "r²SCAN can choose the wrong magnetic order, or give one to a crystal that really has none."], "caution": "Some of these results are doubtful; see the notes after them.", "values": {"electronic_permittivity": 6.84, "refractive_index": 2.61, "principal_refractive_indices": [2.491, 2.499, 2.838], "birefringence": 0.347, "reflectance_below_the_gap": 0.2, "electronic_polarisability_Å3_per_formula_unit": 17.6, "electronic_permittivity_tensor": [[6.33, 0, -0.38], [0, 6.21, 0], [-0.38, 0, 7.97]], "born_charges_e": [{"site": "Ba", "mean": 2.85, "tensor": [[3.21, 0, 0.45], [0, 2.95, 0], [0.75, 0, 2.39]]}, {"site": "Zn", "mean": 2.93, "tensor": [[2.66, 0, 1.1], [0, 3.54, 0], [0.01, 0, 2.6]]}, {"site": "Ir", "mean": 8.36, "tensor": [[7.59, -0.52, -1.81], [0.51, 6.36, -0.05], [-0.8, 1.65, 11.12]]}, {"site": "O1", "mean": -3.66, "tensor": [[-1.79, 0, 2.47], [0, -1.67, 0], [2.49, 0, -7.51]]}, {"site": "O2", "mean": -2.52, "tensor": [[-1.81, -0.32, -0.09], [-0.58, -3.58, -0.53], [-0.23, -1.13, -2.17]]}, {"site": "O3", "mean": -2.72, "tensor": [[-4.03, -0.89, -1.02], [-1.11, -2.01, -0.44], [-0.99, -0.49, -2.13]]}]}, "structure": {"cell": {"a": 6.811, "b": 9.579, "c": 7.312, "beta": 111.02}, "sites": [["Ba", "4e", 0, 0.3386, 0.25], ["Zn", "4e", 0, 0.691, 0.25], ["Ir", "4a", 0, 0, 0], ["O", "4e", 0, 0.0591, 0.25], ["O", "8f", 0.0928, 0.1858, 0.5896], ["O", "8f", 0.2111, 0.4361, 0.9287]], "relaxed_in": "r²SCAN", "starting_structure": "a calculated one from the Alexandria database"}, "ground_state": {"method": "r²SCAN", "program": "dft", "energy_above_hull_meV_per_atom": 61, "magnetic_order": "antiferromagnetic"}, "notes_on_the_results": {"notes": ["Where the gap without exact exchange is narrow or closed, as it is here, HSE06's electronic permittivity can be far off.", "The remaining notes are on the crystal's structure and ground state.", "The ground state's band edges weren't searched for again with spin–orbit coupling, so its gap with that may be too wide.", "Without a U, the gap in r²SCAN of a compound with moments on an open d shell can be several times too narrow."]}, "run_times": {"this_property": ["HSE06 single point (32 atoms, 20 k-points, spin-polarised): 75 s on 16 vCPUs (Intel Xeon).", "HSE06 DFPT permittivity and Born charges with their ground state (32 atoms, 20 k-points, further k-points of its own for the field's response, spin-polarised): 50 min on 32 vCPUs (Intel Xeon).", "Together these used 27 vCPU-hours."]}}